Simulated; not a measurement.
{"formula": "Cu3SeAt", "space_group": "Cm", "property": "relaxed structure and formation energy", "method": {"name": "r²SCAN+rVV10", "program": "our DFT code", "known_error": "On layered crystals in our tests, it missed measured formation enthalpies by 0.08 eV per atom and volumes by 1.9% on average."}, "notes": ["The values with spin–orbit coupling rest on a further run, with no atom moved. All the others leave it out. In our tests on six compounds, our DFT code and VASP differed by 0.01 eV per atom on average in the coupling's effect on the formation energy.", "The hull is built from a list of measured and predicted phases of these elements, in the same method. Most of those were relaxed by a learned potential and then loosely by DFT, which in a few left the potential's cell as it was.", "A label such as Cu1 counts that element's sites, in the structure's order.", "Nearly all the compounds of At from which the hull is built are copies of like elements' compounds, so a missing competing phase is likelier than usual.", "Spin–orbit coupling, left out unless a result names it, is strong in At. In our r²SCAN tests it raised four astatides' formation energies by 0.2 eV per At atom, lowered KAtF₄'s by as much, and narrowed the astatides' gaps by up to 0.9 eV.", "Astatine has no stable isotope, so this crystal is radioactive.", "Its two gaps alone don't show whether spin–orbit coupling has inverted the bands.", "r²SCAN+rVV10 puts Cu's and Ag's filled d levels too high, so such a compound's gap is typically 0.6 to 1.1 eV too narrow, and can close."], "caution": "Some of these results are doubtful; see the notes after them.", "structure": {"cell": {"a": 7.467, "b": 3.963, "c": 7.086, "beta": 92.44}, "sites": [["Cu", "2a", 0, 0, 0], ["Cu", "2a", 0.3149, 0, 0.1015], ["Cu", "2a", 0.6296, 0, 0.2475], ["Se", "2a", 0.6872, 0, 0.9172], ["At", "2a", 0.3467, 0, 0.4748]], "relaxed_in": "r²SCAN+rVV10", "before_relaxation": {"source": "a guess, made by putting other elements into another crystal's structure, with its cell estimated from like compounds, by learned potentials and a fit to DFT's volumes", "space_group": "P1", "cell": {"a": 4.025, "b": 4.2, "c": 7.31, "alpha": 87.82, "beta": 88.51, "gamma": 61.45}, "sites": [["Cu", "1a", 0, 0, 0], ["Cu", "1a", 0.3183, 0.3562, 0.1459], ["Cu", "1a", 0.6369, 0.7114, 0.2474], ["Se", "1a", 0.9554, 0.0697, 0.3275], ["At", "1a", 0.315, 0.3937, 0.7789]]}}, "values": {"formation_energy_eV_per_atom": -0.061, "energy_above_hull_meV_per_atom": 37, "band_gap_eV": 0.38, "gap_is_direct": true, "least_direct_gap_eV": 0.38, "density_g_per_cm3": 7.6, "volume_Å3_per_atom": 20.95, "magnetic_order": "none", "formation_energy_with_spin_orbit_eV_per_atom": -0.028, "band_gap_with_spin_orbit_eV": 0.29, "least_direct_gap_with_spin_orbit_eV": 0.3, "dimensions_of_bonding": 2, "is_polar": true, "nearest_neighbours_Å": {"Cu–Se": 2.38, "Cu–Cu": 2.43, "Cu–At": 2.65}, "neighbours": {"Cu1": "3 Se (1 at 2.38 and 2 at 2.51 Å) and 5 Cu (1 at 2.43, 2 at 2.54 and 2 at 2.79 Å)", "Cu2": "6 Cu at 2.43 to 2.65 Å, 2 Se at 2.54 Å and 1 At at 2.65 Å [1 more Se at 3.12 Å]", "Cu3": "1 Se at 2.40 Å, 5 Cu (1 at 2.53, 2 at 2.65 and 2 at 2.79 Å) and 3 At (1 at 2.71 and 2 at 2.99 Å)", "Se": "6 Cu at 2.38 to 2.54 Å", "At": "4 Cu (1 at 2.65, 1 at 2.71 and 2 at 2.99 Å)"}, "lowest_mixture_of_other_formulas": [{"formula": "Cu3Se2", "space_group": "P-42_1m", "share_of_atoms": 0.5, "formation_energy_eV_per_atom": -0.182, "structure_is_from": "the Materials Project"}, {"formula": "Cu3At4", "space_group": "P-43m", "share_of_atoms": 0.35, "formation_energy_eV_per_atom": -0.02, "structure_is_by_analogy": true}, {"formula": "Cu", "share_of_atoms": 0.15}], "energy_above_that_mixture_meV_per_atom": 37}, "notes_on_the_results": {"notes": ["DFT reaches this structure both by itself and after a learned potential has taken the relaxation's first steps. No distortion of lower symmetry was looked for, except any that an order of spins or orbitals brings, so the crystal may be unstable against one.", "With a gap as narrow as this crystal's, r²SCAN+rVV10 can put the wrong valley lowest, as it does in Ge.", "The crystal's relaxation began in space group P1 with 5 atoms in the primitive cell, and ended within 0.03 Å of the higher symmetry of space group Cm.", "Through its 3 Se, Cu1 shares an edge with 1 Cu, and corners with 13 Cu (Cu–Se–Cu 62 to 134°). Through its 2 Se, Cu2 shares an edge with 1 Cu, and corners with 8 Cu (Cu–Se–Cu 62 to 134°). Through its 1 Se, Cu3 shares corners with 5 Cu (Cu–Se–Cu 65 to 89°). That count leaves out At.", "The strongest bonds, judged by their lengths, form layers, and the shortest contact between those is Se–At at 3.94 Å.", "The formation energy is relative to fcc Cu, trigonal Se and solid At₂ (a calculated form, as the solid has never been made).", "No other structure of this formula was found to lie lower.", "No moments survive from a start with parallel spins.", "The band gap is direct, at Γ."]}, "run_times": {"relaxation_and_ground_state": ["The learned potential PET-MAD, first guess at the structure, which DFT may not use (5 atoms): 15 s on 4 vCPUs (Intel Xeon).", "Our DFT code, r²SCAN+rVV10 single point, 5 runs (5 atoms): from 27 s (120 k-points, light settings) to 96 s (96 k-points, spin-polarised) on 4 vCPUs (Intel Xeon), summing to 5.0 min.", "Our DFT code, r²SCAN+rVV10 single point, 2 runs (5 atoms, 480 k-points): 26 to 42 s each on 16 vCPUs (Intel Xeon).", "Our DFT code, r²SCAN+rVV10 relaxation, 5 runs (5 atoms): from 62 s (96 k-points, 6 steps) to 6.6 min (168 k-points, 29 steps) on 16 vCPUs (Intel Xeon), summing to 16 min.", "Our DFT code, r²SCAN+rVV10 single point with band energies (5 atoms, 224 k-points, bands at 621 k-points): 77 s on 16 vCPUs (Intel Xeon).", "Our DFT code, r²SCAN+rVV10 single point with band energies (5 atoms, 224 k-points, bands at 15 k-points): 66 s on 4 vCPUs (Intel Xeon).", "Our DFT code, r²SCAN+rVV10+SOC single point with band energies, 2 runs (5 atoms, 120 k-points): 39 s (bands at 11 k-points) and 2.7 min (with a search for the band edges over many further k-points) on 16 vCPUs (Intel Xeon).", "Together these used 6.3 vCPU-hours."]}}